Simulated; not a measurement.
{"formula": "Zn2SnSiP4", "space_group": "I-4", "property": "point defect", "of": {"defect": "V on Sn's site"}, "method": {"name": "HSE06 supercell at one k-point, with the atoms held where r²SCAN left them after a search in PBEsol, and corrected for its size", "program": "VASP 6.6.1, with our DFT code for the band gap and the permittivities, and pydefect 0.10.1 for the correction", "known_error": "Twelve levels of V to Ni in five semiconductors, none an oxide or halide, lay 0.2 eV too near the valence band on average and up to 0.75."}, "notes": ["Where V has a partly filled d or f shell, its levels are less sure, since its structures and spins come from semilocal functionals, and a hybrid too can misplace such a shell.", "Only the nearest neighbours are listed, so longer bonds may be left out.", "The remaining notes are on the crystal's structure and ground state.", "The gap in r²SCAN is typically 20 to 30% too narrow, by our tests."], "values": {"host_band_gap_eV": 1.95, "stable_charges": [0, -1], "transition_levels": [{"charges": "0/-1", "above_valence_band_eV": 0.48, "below_conduction_band_eV": 1.47}]}, "structure": {"cell": {"a": 5.512, "c": 10.9}, "sites": [["Zn", "2a", 0, 0, 0], ["Zn", "2c", 0, 0.5, 0.25], ["Sn", "2b", 0, 0, 0.5], ["Si", "2d", 0, 0.5, 0.75], ["P", "8g", 0.2284, 0.2482, 0.8667]], "relaxed_in": "r²SCAN", "starting_structure": "a calculated one from the Open Quantum Materials Database"}, "ground_state": {"method": "r²SCAN", "program": "our DFT code", "energy_above_hull_meV_per_atom": 9, "magnetic_order": "none"}, "notes_on_the_results": {"notes": ["Charges from +1 to −3 were calculated, in a supercell of 48 atoms whose images lie 10.3 Å apart. There, at one mean-value k-point, away from Γ, VASP relaxed 26 defect structures with PBEsol, and then, with r²SCAN, the best at each charge that the defect held. A relaxation stops, often at its first step in the second functional, once it is predicted to gain under 4 meV more in the first or 8 meV in the second, and that gain is counted. One that runs out of steps may have up to 50 meV left. The size correction (after Kumagai and Oba) uses a static permittivity of 12.1.", "VASP then ran HSE06 on four of the defect's structures and on the perfect cell, with the atoms held. Those are the states that were stable in r²SCAN or might become so, with any other spin that lay lowest in PBEsol but that neither of the two could hold, and the hybrid hasn't tested any other charge. The valence-band top is the perfect cell's highest level, moved by r²SCAN's step from its k-point to the true top, and the gap of 1.9 eV is HSE06's by our DFT code. These values leave out spin–orbit coupling, which narrows the ground state's gap by 0.02 eV.", "As the Fermi level rises through the gap, the defect's charge goes from 0 to −1. (0/−1) lies 0.48 eV above the valence-band top and 1.47 eV below the conduction-band bottom. No positive state was found to be stable in the gap (though the crossing (+1/0) lies only 0.29 eV inside the valence band).", "Counting from the valence-band top, the study from r²SCAN's energies, in the same gap, has (+1/0) at 0.07 eV; (0/−1) at 0.74 eV.", "At a charge of 0, with one unpaired electron and 80% of the atoms' spin on one V, it has 4 P at 2.34 Å, where Sn had 4 P at 2.51 Å. At a charge of −1, with two unpaired electrons and 89% of the atoms' spin on one V, it has 4 P at 2.38 Å, where Sn had 4 P at 2.51 Å."]}, "run_times": {"this_property": ["Our DFT code, r²SCAN single point (8 atoms, 4×4×4 k-mesh): 6 s on 4 vCPUs (Intel Xeon 6975P-C).", "Our DFT code, HSE06 single point with band energies (8 atoms, 5×5×5 k-mesh, bands at 6 k-points): 51 s on 16 vCPUs (AMD EPYC).", "Our DFT code, r²SCAN single point with band energies (8 atoms, 128 k-points, bands at 4 k-points): 5 s on 4 vCPUs (Intel Xeon 6975P-C).", "Our DFT code, r²SCAN DFPT Γ-point phonons, permittivity and Born charges with their ground state (8 atoms, 5×5×5 k-mesh, further k-points of its own for the field's response): 18 s on 16 vCPUs (AMD EPYC).", "pydefect, finite-size charge corrections, 30 runs: 2 to 3 s each on 4 vCPUs (AMD EPYC), summing to 70 s.", "Its runs, timed or not, include those on the perfect crystal, and the semilocal search for the defect's structures."]}}